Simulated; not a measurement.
{"formula": "Ba5P8", "space_group": "C2/m", "property": "relaxed structure and formation energy", "method": {"name": "r²SCAN+rVV10", "program": "dft"}, "notes": ["A learned potential took the relaxation's first steps, and DFT finished it. No distortion of lower symmetry was looked for, except any that an order of spins or orbitals brings, so the crystal may be unstable against one.", "The hull is built from a list of measured and predicted phases of these elements, in the same method. Most of those were relaxed by a learned potential and then loosely by DFT, which in a few left the potential's cell as it was.", "A label such as Ba1 counts that element's sites, in the structure's order.", "The formation energy is relative to bcc Ba and black P (measured enthalpies usually start from red P or else from white P, which lies higher).", "Our list of phases has no other structure of this formula, so none was compared."], "caution": "Some of these results are doubtful; see the notes after them.", "values": {"formation_energy_eV_per_atom": -1.018, "energy_above_hull_meV_per_atom": 89, "cohesive_energy_eV_per_atom": 4.06, "band_gap_eV": 1.05, "gap_is_direct": false, "least_direct_gap_eV": 1.22, "density_g_per_cm3": 4.04, "volume_Å3_per_atom": 29.56, "magnetic_order": "none", "dimensions_of_bonding": 3, "is_polar": false, "nearest_neighbours_Å": {"P–P": 2.18, "Ba–P": 3.16}, "neighbours": {"Ba1": "8 P (4 at 3.16, 2 at 3.60 and 2 at 3.67 Å)", "Ba2": "6 P (2 at 3.18, 2 at 3.20 and 2 at 3.49 Å) [2 more P at 3.74 Å]", "Ba3": "6 P (2 at 3.27, 2 at 3.28 and 2 at 3.29 Å) [BaP₆ octahedron, angles 79 to 99°]", "P1": "1 P at 2.18 Å and 5 Ba (2 at 3.20, 2 at 3.29 and 1 at 3.60 Å)", "P2": "4 P (1 at 2.18, 2 at 2.19 and 1 at 2.47 Å)", "P3": "1 P at 2.19 Å and 5 Ba at 3.16 to 3.49 Å"}, "lowest_mixture_of_other_formulas": [{"formula": "Ba3P4", "space_group": "Fdd2", "share_of_atoms": 0.538, "formation_energy_eV_per_atom": -1.186, "structure_is_from": "the Materials Project"}, {"formula": "BaP2", "space_group": "P2_1/c", "share_of_atoms": 0.462, "formation_energy_eV_per_atom": -1.016, "structure_is_from": "the Materials Project"}], "energy_above_that_mixture_meV_per_atom": 89}, "structure": {"cell": {"a": 7.588, "b": 12.985, "c": 8.203, "beta": 108.06}, "sites": [["Ba", "2a", 0, 0, 0], ["Ba", "4g", 0, 0.3225, 0], ["Ba", "4h", 0, 0.1645, 0.5], ["P", "4i", 0.3016, 0, 0.7364], ["P", "4i", 0.4481, 0, 0.3416], ["P", "8j", 0.216, 0.359, 0.7292]], "relaxed_in": "r²SCAN+rVV10", "before_relaxation": {"source": "a guess, made by putting other elements into another crystal's structure, and relaxing or resizing it with learned potentials", "space_group": "C2/m", "cell": {"a": 7.602, "b": 13.054, "c": 8.214, "beta": 108.32}, "sites": [["Ba", "2a", 0, 0, 0], ["Ba", "4g", 0, 0.3223, 0], ["Ba", "4h", 0, 0.1641, 0.5], ["P", "4i", 0.304, 0, 0.7347], ["P", "4i", 0.447, 0, 0.342], ["P", "8j", 0.2149, 0.3593, 0.7273]]}}, "notes_on_the_results": {"notes": ["Through its 8 P, Ba1 shares edges with 10 Ba, and corners with 4 Ba. Through its 6 P, Ba2 shares edges with 10 Ba, and corners with 4 Ba (Ba–P–Ba 163 to 164°). Through its 6 P, Ba3 shares edges with 9 Ba, and corners with 6 Ba (Ba–P–Ba 163 to 165°).", "The relaxed crystal is itself among the listed phases, one built by analogy with a form of Ca₅P₈.", "No moments survive from a start with parallel spins.", "The band gap is indirect, from a point near k = (0.64, 0, −0.42) to the zone-boundary point k = (0, 0, 0.5). The least direct gap lies at the zone-boundary point k = (0.5, 0.5, −0.5). Here k is in the reciprocal axes of the conventional cell.", "At its size, the gap in r²SCAN+rVV10 is typically 20 to 40% too narrow, by our tests, and can be under half the real one."], "on_the_method": {"known_error": "On compounds with a large volume per atom in our tests, it missed measured formation enthalpies by 0.06 eV per atom and volumes by 1.7% on average. Its competing phases and elements may have used any of our builds. Put on one zero, their energies agreed within 0.13 meV per atom in nine of ten, but about one magnetic run in fifty ended in another state."}}, "run_times": {"relaxation_and_ground_state": ["The learned potential PET-MAD, first guess at the structure, which DFT may not use (13 atoms): 13 s on 4 vCPUs (AMD EPYC).", "r²SCAN+rVV10 single point (13 atoms, 3×3×3 k-mesh, spin-polarised): 19 s on 4 vCPUs (AMD EPYC).", "r²SCAN+rVV10 single point (13 atoms, 96 k-points): 8 s on 16 vCPUs (AMD EPYC).", "r²SCAN+rVV10 relaxation (13 atoms, 3×3×3 k-mesh, 7 steps): 12 s on 16 vCPUs (AMD EPYC).", "r²SCAN+rVV10 single point with band energies, 2 runs (13 atoms, 3×3×3 k-mesh): 10 s (bands at 67 k-points) and 12 s (bands at 77 k-points) on 16 vCPUs (AMD EPYC).", "r²SCAN+rVV10 single point with band energies (13 atoms, 3×3×3 k-mesh, bands at 20 k-points): 12 s on 4 vCPUs (AMD EPYC).", "Together these used 14 vCPU-minutes."]}}